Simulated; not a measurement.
{"material": "amorphous Ga₆₅Zn₃₅ oxide", "nominal_atomic_percent": {"Ga": 27.96, "O": 56.99, "Zn": 15.05}, "how_its_cells_were_made": "The learned potential PET-MAD-S 1.6 cooled 6 melts of about 100 atoms (starting temperature 2700 to 3100 K) at 60 to 68 K/ps, with its pressure corrected to DFT's, to 45% of their starting temperature, and then to 300 K in a few ps. VASP, in r²SCAN+rVV10 without spin, then relaxed each glass's atoms and volume at 0 K. Springs kept the hot anions from pairing. So fast a quench leaves more disorder than a real glass has, and the composition may really crystallise or unmix.", "cell": "Number 4 of 6. One cell's values scatter about the glass's.", "atoms_in_the_cell": {"Ga": 28, "O": 57, "Zn": 15}, "structure": {"method": "A learned potential's quench, last relaxed in r²SCAN+rVV10 by our DFT code.", "cubic_cell_side_angstrom": 10.527, "positions_angstrom": {"Ga": [[6.98, 8.7, 10.27], [4.61, 0.29, 8.42], [5.06, 7.15, 4.38], [1.33, 3.0, 8.48], [9.85, 9.84, 10.45], [2.34, 8.98, 4.04], [0.64, 3.47, 3.18], [3.73, 4.09, 4.14], [1.63, 7.64, 10.35], [9.01, 2.45, 5.22], [6.57, 3.84, 0.56], [4.24, 3.18, 9.64], [10.04, 9.78, 4.99], [4.29, 9.84, 5.87], [9.68, 2.65, 0.27], [7.02, 6.75, 2.07], [4.04, 9.12, 1.11], [6.32, 2.18, 3.4], [0.76, 0.51, 2.26], [3.45, 1.63, 2.05], [0.84, 6.95, 5.43], [2.71, 5.88, 7.81], [9.83, 0.78, 7.81], [5.18, 6.58, 9.68], [6.23, 0.84, 0.53], [9.4, 5.4, 7.39], [2.6, 6.42, 2.61], [7.21, 9.65, 3.09]], "O": [[0.9, 3.09, 10.26], [3.16, 8.28, 2.5], [4.17, 5.82, 3.47], [4.78, 0.27, 1.63], [6.73, 7.32, 8.89], [5.77, 10.16, 9.65], [2.13, 4.51, 2.92], [0.53, 10.13, 8.96], [6.83, 2.27, 1.62], [3.46, 9.69, 7.52], [3.74, 8.15, 5.13], [0.33, 4.35, 7.68], [9.23, 9.8, 6.74], [6.03, 2.38, 9.69], [5.18, 1.09, 6.81], [6.67, 4.96, 2.05], [2.6, 3.04, 5.39], [9.13, 1.78, 9.23], [3.05, 0.09, 4.7], [6.46, 6.55, 5.49], [2.12, 5.83, 6.06], [10.17, 1.08, 4.72], [2.22, 6.17, 0.78], [3.38, 1.55, 9.03], [2.28, 0.37, 1.25], [9.44, 6.67, 8.67], [7.55, 3.28, 4.33], [1.05, 8.78, 5.77], [0.87, 1.69, 7.22], [1.63, 1.92, 3.09], [4.88, 4.17, 5.64], [1.11, 7.03, 3.61], [8.01, 7.39, 0.71], [5.27, 4.79, 10.07], [10.21, 3.82, 4.73], [5.33, 7.76, 0.6], [2.95, 4.07, 8.44], [2.95, 8.94, 10.17], [9.64, 6.57, 5.94], [6.8, 0.57, 4.14], [9.81, 3.49, 1.97], [6.04, 9.22, 6.2], [7.87, 4.42, 7.26], [8.27, 4.07, 10.28], [8.68, 6.39, 3.08], [7.33, 9.97, 1.28], [9.94, 0.8, 1.06], [4.51, 2.54, 3.38], [8.45, 9.49, 9.39], [3.62, 3.06, 0.85], [4.34, 6.64, 8.05], [0.18, 8.38, 0.74], [6.21, 8.03, 3.17], [8.71, 8.92, 3.98], [1.58, 7.17, 8.55], [0.65, 9.59, 3.36], [8.29, 1.72, 6.76]], "Zn": [[8.38, 5.98, 10.03], [5.88, 7.56, 7.16], [1.64, 1.34, 5.23], [2.09, 4.24, 0.77], [7.07, 0.31, 6.19], [2.16, 0.27, 9.88], [4.17, 2.63, 6.47], [1.15, 4.12, 5.96], [7.69, 2.88, 8.47], [8.17, 7.17, 4.81], [6.67, 4.59, 5.82], [10.07, 7.75, 2.51], [1.72, 8.95, 7.69], [9.04, 8.34, 7.95], [8.42, 4.47, 2.91]]}}, "density": {"method": "The volume that VASP's r²SCAN+rVV10 gave after the learned potential's quench.", "known_error": "It was 4% from the measured density (root mean square) in 45 oxide glasses and dense films.", "g_per_cm3": 5.47}, "thermal_conductivity": {"method": "Calculated by the harmonic theory of Allen and Feldman, in r²SCAN+rVV10 without spin, by our plane-wave PAW DFT code. That relaxed the cell's atoms again at its volume, to 0.003 eV/Å, and found its force constants by perturbation theory, at 500 eV and Γ. They were interpolated to 4×4×4 wavevectors, with the long-ranged forces of the Born charges. A mode's diffusivity sums its couplings to the others by the heat flux, and we gave that sum's delta function a Gaussian's standard deviation of 1 meV, which is four spacings of the lower half of the modes. The modes have Bose–Einstein statistics, and the structure is frozen at every temperature. Anharmonicity, the long free paths of sound waves, any electrons' heat and a film's interfaces are left out.", "known_error": "It usually reads low, and it failed its check on films. For about 55 bulk oxide glasses at room temperature, it gave a median 0.8 of the measured value, and 0.65 to 1.1 for eight in ten. About a quarter of those were measured as diffusivities, which we multiplied by our own heat capacities. For 19 oxide and nitride films the median was 0.8 too, but that range was 0.5 to 1.6, and it predicted the changes between one laboratory's films no better than assuming none. In–Zn and In–Ga–Zn oxides read 0.45 to 0.75, and no oxide of Hf or Zr could be checked. Other temperatures are nearly unchecked, and the cold values can be much lower still, as Si₃N₄'s was at 100 K.", "at_300_k_w_per_m_k": 0.872, "along_x_y_and_z_at_300_k_w_per_m_k": [0.834, 0.952, 0.829], "by_temperature_w_per_m_k": {"100 K": 0.503, "150 K": 0.656, "200 K": 0.756, "250 K": 0.824, "300 K": 0.872, "400 K": 0.93, "500 K": 0.963, "600 K": 0.982}}, "dielectric_response": {"method": "Perturbation theory in r²SCAN+rVV10 by our DFT code, on a shifted 2×2×2 mesh, with the ions' part from the harmonic modes at Γ. One soft mode can dominate that part in a cell.", "known_error": "These weren't themselves checked against measurements. In 356 oxide cells both constants were a median 2% above those of a method in VASP, whose static constant erred by about 25% against measured oxides. That one was 1.6 to 1.8 times too high for five of nine films with much La or Zr, and only 0.4 to 0.6 of the four highest measured constants, those of Nb₂O₅, SrTa₂O₆, LaLuO₃ and a bismuth borate.", "electronic_dielectric_constant": 3.8, "static_dielectric_constant": 13.8, "mean_born_charges_e": {"Ga": 2.94, "O": -2.0, "Zn": 2.12}}, "run_times": ["r²SCAN+rVV10 relaxation, perturbation theory with a field and Allen–Feldman sums in our DFT code (100 atoms): 601 s on 16 vCPUs (AMD EPYC)."]}